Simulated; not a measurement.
{"formula": "Ba3Au2Sn2", "space_group": "C2/m", "property": "orbital make-up of the electronic states", "method": {"name": "r²SCAN, with Löwdin's projections of the states", "program": "our DFT code", "known_error": "In our tests on 61 crystals, our DFT code and VASP agreed within 0.05 eV on a centre and 1 point on a share nine times in ten, but another choice of orbitals often changes a share by 10 to 60% of itself, and typically moves a centre by 0.1 eV, or by 0.3 for an early metal's d and 0.7 for a metal's p."}, "notes": ["Our DFT code projects the states on free atoms' orbitals, made orthogonal by Löwdin's method, and our own script averages over energy, so counts and shares are approximate.", "A shell's centre is the mean energy of the middle 80% of its filled states, over all its element's atoms, and its marks are the means around their 10% and 90% points. Its count includes its share of the bonds, so a formally empty shell has one too.", "Energies are from the Fermi level, and states are counted down to −12 eV, or −17 for Ba 5p, Sn 5s and Sn 5p. A shell may have gaps between its marks, so its centre is a mean and needn't be a level. Weight in a distant band can pull a mark far out, and the centre too.", "Densities of states are of both spins, and are converged to about 5%, except beside narrow peaks and in dips. Those at the Fermi level are averaged over about 0.1 eV, so beside a steep edge they take in its tail.", "The rest of the states lies in shells that aren't named, such as most elements' outer s, or in no orbital, as between the atoms. Most metals' empty p shells aren't projected on, so their neighbours' counts and shares take in part of that weight.", "The empty d shell of Ba is projected on for the shares, and not for the counts.", "The d shell of Ba is wide enough to take in part of the neighbours' states, so its weight at the Fermi level can be too high.", "These states are calculated without spin–orbit coupling, which would split Au 5d, Ba 5p and Sn 5p."], "values": {"filled_shells": {"Ba 5p": {"electrons_per_atom": 6.0, "centre_eV": -13.87, "lower_mark_eV": -14.2, "upper_mark_eV": -13.6}, "Au 5d": {"electrons_per_atom": 9.8, "centre_eV": -4.29, "lower_mark_eV": -5.1, "upper_mark_eV": -3.5}, "Sn 5s": {"electrons_per_atom": 1.7, "centre_eV": -6.83, "lower_mark_eV": -8.1, "upper_mark_eV": -3.4}, "Sn 5p": {"electrons_per_atom": 3.6, "centre_eV": -1.47, "lower_mark_eV": -5.1, "upper_mark_eV": -0.3}}, "states_at_the_fermi_level_per_eV_per_atom": 0.56, "mean_states_per_eV_per_atom_in_ranges_from_the_fermi_level": {"−1.5 to 0 eV": 0.61, "−0.3 to 0 eV": 0.65, "0 to 0.3 eV": 0.39, "0 to 1.5 eV": 0.59}, "shares_at_the_fermi_level_percent": {"Sn 5p": 42, "Ba 5d": 38, "Au 5d": 3, "Sn 5s": 1, "the rest": 16}, "states_at_the_fermi_level_per_eV_per_atom_of_its_element": {"Ba 5d": 0.49, "Au 5d": 0.062, "Sn 5s": 0.021, "Sn 5p": 0.82}}, "structure": {"cell": {"a": 12.421, "b": 4.974, "c": 8.436, "beta": 110.21}, "sites": [["Ba", "2a", 0, 0, 0], ["Ba", "4i", 0.183, 0, 0.6562], ["Au", "4i", 0.3113, 0, 0.0736], ["Sn", "4i", 0.4722, 0, 0.6536]], "relaxed_in": "r²SCAN", "starting_structure": "a calculated one from the Alexandria database"}, "ground_state": {"method": "r²SCAN", "program": "our DFT code", "energy_above_hull_meV_per_atom": 48, "magnetic_order": "none"}, "notes_on_the_results": {"notes": ["Within 1.5 eV of the Fermi level the density of states, per eV and atom and averaged over about 0.1 eV, is highest (0.92) at +1.40 eV. Within 1.5 eV of the Fermi level it is lowest (0.34) at +0.25 eV."]}, "run_times": {"this_property": ["Our DFT code, r²SCAN single point with density of states, 2 runs (7 atoms, 320 k-points, 1,764-point k-mesh for the density of states): 38 to 44 s each on 16 vCPUs (AMD EPYC).", "Of these, the runs added for the analysis of the shells (methods run: r²SCAN) used 12 vCPU-minutes.", "Of these, the runs added for the analysis of the Fermi level (methods run: r²SCAN) used 10 vCPU-minutes.", "A calculation may also rest on runs that weren't added for it."]}}